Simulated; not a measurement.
{"defect": "interstitial O", "place": "7.8 Å into the Si from interface 2, the lower (001) face of Si under HfO₂", "stack": "HfO₂ on Si(001)", "series": ["interstitial O in a stack of HfO₂ on Si(001), by its depth at interface 2, the lower (001) face of Si under HfO₂"], "model": "The clean cell has 237 atoms and is 10.9 × 10.9 Å in the plane. It repeats 17 Å of Si and 14 Å of amorphous HfO₂, with no vacuum. The cell is a periodic stack of 17 Å of Si(001), at its own r²SCAN lattice in the plane, and 14 Å of amorphous HfO₂, of about 10.0 g/cm³. The channel's two faces have 24 Si–O and 4 Si–H bonds, and 2 Si–Si between their own atoms. The film has just enough oxygen to close every shell. The learned potentials NEP89 and PET-MAD melted the film and cooled it over about 160 ps, with restraints that kept the faces' chosen bonds, the layers and a small dipole, and kept it from crystallising. It was chosen from several such quenches for a clean gap and a weak field in the channel, in r²SCAN. r²SCAN made and undid 24 defects in it, to let it settle, and relaxed its atoms and its period. A real interface has many local structures, and this is only one model.", "method": "Plane-wave PAW DFT in our DFT code, with waves that fade out about a cutoff of 510 eV and end at 561, the one k-point (¼, ¼, ¼) and 0.01 eV of Gaussian smearing. The meta-GGA r²SCAN and the screened hybrid HSE06 each relaxed all the atoms, at a fixed lattice. The learned potential PET-MAD, which knows no charge, relaxed 68 starts near this site and proposed 30 forms. Rough neutral single points, and then the relaxed states' orbitals, suggested which charges could be stable with the Fermi level between about -0.3 and 1.4 eV on HSE06's scale below. No charge past ±4 was tried, nor past ±2 in a cell that differs from the clean one only by an O atom or an added H. r²SCAN relaxed the likeliest forms, and some that were built by rule, with the charge +1, 0 or −2. In each charge that it held, it also relaxed any new form among the lowest two that another learned potential found from those forms and 32 or more distortions. That search had two rounds, whose starts and forms are counted together, repeats included. The second had more and other distortions, and handed up to twice as many forms to r²SCAN. HSE06 relaxed the lowest of them and further starts, with the charge +1 or 0. Each charge's lowest state was then solved again, in every functional, with a free spin and a search for lower electronic states. A charge counts only if it stays at the defect. Its periodic images are removed by this study's own solution of Komsa and Pasquarello's model, with a Gaussian charge and a fitted dipole between layers of calculated permittivity, lined up at the far atoms. As a check, HSE06 relaxed each state again in a cell of twice the area, without that search. A layer's band edges are calculated apart, in the same functional on a k-mesh, and lined up by the potential at its inner atoms. They are the bulk material's, and lack a thin layer's confinement, though a monolayer's are those of the lone sheet. A crystal's have r²SCAN's shift from spin–orbit coupling, which nothing else has, and a glass's lie in the tails of its bands. No energy has vibrations or temperature.", "known_errors": "Against 10 measured levels of dangling bonds at Si and SiC under SiO₂, HSE06 was 0.58 eV off on average (28% of the gap). That failed our check, as it did no better between like cases than predicting no change. On Si its +1/0 levels were on average 0.31 eV too low (28%), and its 0/−1 levels 0.13 eV too high (12%). On SiC those of a C adatom over a second-layer C, which may not be the measured centre, were 2.01 eV too high (62%). Against 46 measured levels of main-group defects in bulk crystals, placed in the middle of such stacks' channels, HSE06 gave a value for 43, and was 0.13 eV off on average (7% of the gap). That missed our marks, but beat predicting no change between like cases. Against 24 measured levels of transition metals placed likewise, HSE06 was 0.18 eV off on average (13% of the gap). That passed our check. Against 9 measured levels in insulators, which are less surely assigned, HSE06 gave a value for 7, and was 0.54 eV off on average (8% of the insulator's calculated gap), mostly too low. That missed our marks, but beat predicting no change between like cases. Against 36 measured valence offsets at insulators, HSE06 was 0.73 eV off on average (36% of their size), mostly too low. That missed our marks, but beat predicting no change between like cases. HSE06's isotropic hyperfine couplings were a median of 22% from 9 measured ones. That missed our marks, but beat predicting no change between like cases. This stack's HSE06 barrier for holes from Si into amorphous HfO₂, as a mean over its interfaces, is 0.20 eV (8%) under the median of 6 laboratories' measurements, which span 0.6 eV. This stack's HSE06 barrier for electrons from the valence edge of Si into amorphous HfO₂, as a mean over its interfaces, is 0.07 eV (2%) under one laboratory's measurement. A 4×4 k-mesh moved r²SCAN's formation energies of seven defects by up to 0.03 eV (about 1%) in a stack on Si that is 12 Å wide, and a Si vacancy's by 0.18 eV (about 5%) in one of 11 Å. The search for forms had one round unless the method says two, and it can miss a lower one, above all in a glass. After one round, a harder search put some charge over 0.1 eV lower in r²SCAN in 18 of 70 random defects, by 0.55 eV on average (19% of those formation energies) and up to 1.3. After two, a third round did so in 8 of 50 others, by 0.47 eV on average (23% of those formation energies) and up to 1.0. A state with fewer than two unpaired electrons had our DFT code's light search for lower electronic states, and its standard one lowered none of 180 such states. In 139 defects, VASP's r²SCAN levels on the same structures differed by 0.02 eV on average (0.8% of the first layer's HSE06 gap).", "notes": ["A cell of twice the area moves HSE06's energy of charge 0 by +0.16 eV, so the values aren't converged to better than that.", "None of the other charges that were tried gave HSE06 a deep level in that range. This cell can't show a shallow level."], "conventions": "Edges, levels and orbitals count from each functional's own valence edge of Si, where that layer comes nearest to the defect. A formation energy has the Fermi level there, and exchanges atoms with O₂ molecules. Atoms keep their numbers in the clean stack. The near atoms' places count from the defect's centre, with z across the layers. Each is at its periodic image nearest that, so a bond may cross the cell's edge. An IAO charge is an atom's charge in our DFT code's intrinsic atomic orbitals.", "band_edges_eV": {"HSE06": {"Si": {"valence": 0.0, "conduction": 1.13}, "amorphous HfO₂": {"valence": -2.78, "conduction": 2.78}}, "HISS": {"Si": {"valence": 0.0, "conduction": 1.41}, "amorphous HfO₂": {"valence": -3.13, "conduction": 3.23}}, "TASK": {"Si": {"valence": 0.0, "conduction": 1.0}, "amorphous HfO₂": {"valence": -2.51, "conduction": 2.81}}, "r²SCAN": {"Si": {"valence": 0.0, "conduction": 0.76}, "amorphous HfO₂": {"valence": -2.26, "conduction": 2.19}}, "G₀W₀ from HSE06, in the bulk crystal, on HSE06's scale, with no like correction to the defect's levels": {"known_error": "G₀W₀'s edges aren't shown to be better than the hybrids'. It has no vertex terms or vibrations, its gap of Si is 1.41 eV, or 26% over the 1.12 measured at room temperature, and a start from r²SCAN made seven crystals' gaps 6 to 15% narrower.", "Si": {"valence": -0.55, "conduction": 0.86}}}, "lowest held charges as the Fermi level rises through the gap of Si": {"HSE06": ["0"], "HISS": ["0"], "TASK": ["0"], "r²SCAN": ["0"]}, "charge_states": [{"charge": "0", "formation_energy_eV": {"HSE06": -2.77, "HISS": -3.02, "r²SCAN": -2.94}, "in_HSE06": {"net_spin_moment_mu_B": 0, "atoms": [{"atom": "O238", "bonds_angstrom": {"Si51": 1.612, "Si43": 1.613}, "bond_angles_degrees": [164.0], "iao_charge": -0.92}, {"atom": "Si43", "bonds_angstrom": {"O238": 1.613, "Si52": 2.33, "Si35": 2.33, "Si36": 2.343}, "bond_angles_degrees": [96.5, 104.8, 106.1, 114.8, 115.3, 116.2], "iao_charge": 0.57, "iao_charge_in_the_clean_stack": 0.0}, {"atom": "Si51", "bonds_angstrom": {"O238": 1.612, "Si48": 2.322, "Si64": 2.337, "Si59": 2.34}, "bond_angles_degrees": [98.9, 99.5, 108.7, 113.8, 116.2, 116.6], "iao_charge": 0.57, "iao_charge_in_the_clean_stack": 0.0}], "new_bonds_angstrom": {"Si43–O238": 1.61, "Si51–O238": 1.61}, "broken_bonds_angstrom": {"Si43–Si51": 3.19}, "largest_move_of_a_host_atom_angstrom": {"within 5 Å": 0.42, "beyond": 0.12}, "included_correction_for_periodic_images_eV": 0.0, "near_atoms_angstrom": {"O238": [0.0, 0.0, 0.0], "Si51": [-0.75, 1.02, 1.0], "Si43": [1.11, -0.81, -0.84], "Si35": [-0.38, -2.09, -2.09], "Si48": [-1.95, 2.27, -0.54], "Si64": [-1.97, -0.54, 2.25], "Si52": [2.32, -1.99, 0.77], "Si36": [2.31, 0.79, -2.06], "Si59": [0.87, 2.24, 2.17], "Si32": [-1.77, -0.56, -3.22], "Si56": [-3.17, -1.89, 0.72], "Si46": [-1.8, -3.28, -0.63], "Si40": [-3.18, 0.81, -1.92], "Si57": [0.84, -3.27, 2.12], "Si33": [-0.48, 3.48, -1.95], "Si67": [-0.51, -1.9, 3.51], "Si27": [0.87, 2.14, -3.37]}}, "change of HSE06's formation energy in a cell of twice the area, eV": 0.16, "higher_forms_without_the_electronic_search": {"r²SCAN": [{"eV_higher": 0.06, "net_spin_moment_mu_B": 0, "new_bonds_angstrom": {"Si46–O238": 1.62, "Si56–O238": 1.61}, "broken_bonds_angstrom": {"Si46–Si56": 3.18}}, {"eV_higher": 0.1, "net_spin_moment_mu_B": 0, "new_bonds_angstrom": {"Si47–O238": 1.62, "Si56–O238": 1.62}, "broken_bonds_angstrom": {"Si47–Si56": 3.17}}, {"net_spin_moment_mu_B": 0, "new_bonds_angstrom": {"Si35–O238": 1.63, "Si43–O238": 1.63}, "broken_bonds_angstrom": {"Si35–Si43": 3.13}}]}}], "to_add_to_HSE06's_formation_energies_eV": {"with O from amorphous HfO₂ that is in equilibrium with the element Hf": 5.2}, "charges_tried_and_not_held": {"HSE06": {"+1": "a hole lay in the stack's own filled states, wholly or in part"}, "r²SCAN": {"+1": "a hole lay in the stack's own filled states, wholly or in part"}}, "agreement_of_the_functionals": {"formation_energies_of_one_sign": "1 of 1"}, "run_times": ["r²SCAN relaxation in our DFT code, 11 runs (237 to 238 atoms): 120 to 584 s each on 16 vCPUs (AMD EPYC, Intel Xeon).", "search of the defect's forms with the learned potential PET-MAD, 2 runs (238 atoms): 454 to 566 s each on 16 vCPUs (AMD EPYC).", "r²SCAN single point with a search for lower states in our DFT code, 2 runs (237 to 238 atoms): 243 to 832 s each on 16 vCPUs (AMD EPYC, Intel Xeon).", "r²SCAN rough single points on the proposed forms in our DFT code, 5 runs (238 atoms): 134 to 265 s each on 16 vCPUs (AMD EPYC, Intel Xeon).", "relaxations with a learned potential, and not DFT, 2 runs (238 atoms): 10 to 11 s each on one shared H100.", "HSE06 relaxation in our DFT code, 2 runs (237 to 238 atoms): 712 to 1,338 s each on 16 vCPUs (AMD EPYC, Intel Xeon).", "HSE06 single point with a search for lower states in our DFT code, 2 runs (237 to 238 atoms): 1,194 to 1,515 s each on 32 vCPUs (AMD EPYC).", "HSE06 relaxation in our DFT code (238 atoms): 1,583 s on 32 vCPUs (Intel Xeon).", "HISS single point with a search for lower states in our DFT code, 2 runs (237 to 238 atoms): 1,365 to 2,564 s each on 32 vCPUs (AMD EPYC, Intel Xeon).", "TASK single point with a search for lower states in our DFT code, 2 runs (237 to 238 atoms): 240 to 596 s each on 16 vCPUs (AMD EPYC, Intel Xeon).", "HSE06 relaxation in our DFT code (474 atoms): 61 s on one H200.", "HSE06 relaxation in our DFT code (475 atoms): 59 s on one H100."]}